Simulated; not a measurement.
{"formula": "BaY3F11", "space_group": "Pmma", "property": "relaxed structure and formation energy", "method": {"name": "r²SCAN", "program": "dft", "known_error": "On oxides and halides in our tests, it missed measured formation enthalpies by 0.07 eV per atom and volumes by 1% on average. Its competing phases and elements may have used any of our builds. Put on one zero, their energies agreed within 0.13 meV per atom in nine of ten, but about one magnetic run in fifty ended in another state."}, "notes": ["A learned potential took the relaxation's first steps, and DFT finished it. No distortion of lower symmetry was looked for, except any that an order of spins or orbitals brings, so the crystal may be unstable against one.", "The hull is built from a list of measured and predicted phases of these elements, in the same method. Most of those were relaxed by a learned potential and then loosely by DFT, which in a few left the potential's cell as it was.", "In our tests the cohesive energies of 22 transition metals missed by 0.4 eV per atom on average, and a compound carries its elements' errors in proportion.", "A label such as Y1 counts that element's sites, in the structure's order.", "The formation energy is relative to bcc Ba, hcp Y (ferromagnetic in r²SCAN, unlike the real metal; the moments lower that metal by about 40 meV per Y atom) and F₂ molecules.", "The gap of a halide in r²SCAN is typically 25 to 35% too narrow, by our tests."], "structure": {"cell": {"a": 8.695, "b": 4.372, "c": 16.075}, "sites": [["Ba", "2e", 0.25, 0, 0.4852], ["Y", "2a", 0, 0, 0], ["Y", "4i", 0.0006, 0, 0.27], ["F", "2b", 0, 0.5, 0], ["F", "2e", 0.25, 0, 0.2895], ["F", "2e", 0.25, 0, 0.7336], ["F", "2e", 0.25, 0, 0.989], ["F", "2f", 0.25, 0.5, 0.4217], ["F", "4i", 0.0217, 0, 0.1348], ["F", "4i", 0.0247, 0, 0.596], ["F", "4j", 0.0069, 0.5, 0.7351]], "relaxed_in": "r²SCAN", "before_relaxation": {"source": "a calculated one from the Alexandria database", "space_group": "Pmma", "cell": {"a": 8.793, "b": 4.42, "c": 16.304}, "sites": [["Ba", "2e", 0.25, 0, 0.4889], ["Y", "2a", 0, 0, 0], ["Y", "4i", 0.0004, 0, 0.2692], ["F", "2b", 0, 0.5, 0], ["F", "2e", 0.25, 0, 0.2845], ["F", "2e", 0.25, 0, 0.7327], ["F", "2e", 0.25, 0, 0.9918], ["F", "2f", 0.25, 0.5, 0.4263], ["F", "4i", 0.0161, 0, 0.1345], ["F", "4i", 0.0231, 0, 0.5971], ["F", "4j", 0.0065, 0.5, 0.7352]]}}, "values": {"formation_energy_eV_per_atom": -4.297, "energy_above_hull_meV_per_atom": 150, "cohesive_energy_eV_per_atom": 5.9, "band_gap_eV": 6.53, "gap_is_direct": false, "least_direct_gap_eV": 6.66, "density_g_per_cm3": 3.33, "volume_Å3_per_atom": 20.37, "magnetic_order": "none", "dimensions_of_bonding": 3, "is_polar": false, "nearest_neighbours_Å": {"Y–F": 2.17, "Ba–F": 2.41}, "neighbours": {"Ba": "6 F (2 at 2.41, 2 at 2.65 and 2 at 2.72 Å) [1 more F at 3.15 Å]", "Y1 and Y2": "6 F at 2.17 to 2.19 Å [YF₆ octahedron, angles 86 to 93°]", "F1, F2, F3, F4, F6 and F8": "2 Y at 2.18 to 2.19 Å (164 to 180° apart)", "F5": "2 Ba at 2.41 Å (130° apart)", "F7": "1 Y at 2.17 Å and 2 Ba at 2.65 and 2.72 Å"}, "lowest_mixture_of_other_formulas": [{"formula": "BaY2F8", "space_group": "C2/m", "share_of_atoms": 0.733, "formation_energy_eV_per_atom": -4.432, "structure_is_from": "the Materials Project"}, {"formula": "YF3", "space_group": "Pnma", "share_of_atoms": 0.267, "formation_energy_eV_per_atom": -4.486, "structure_is_from": "the Materials Project"}], "energy_above_that_mixture_meV_per_atom": 150}, "notes_on_the_results": {"notes": ["Through its 6 F, Ba shares edges with 2 Ba, and corners with 2 Ba (Ba–F–Ba 130°) and 4 Y. Through its 6 F, Y1 shares corners with 6 Y (Y–F–Y 170 to 180°). Through its 6 F, Y2 shares corners with 2 Ba and 5 Y (Y–F–Y 164 to 177°).", "Another structure of this formula, one from the Materials Project in space group P-1, lies 102 meV per atom below the crystal. That structure has a formation energy of −4.399 eV per atom and 13.5 Å³ per atom, and is listed with 30 atoms in its primitive cell. On its own mesh of k-points, that structure's gap is 8.0 eV in r²SCAN.", "No moments survive from a start with parallel spins.", "The band gap is indirect, from a point near k = (0.06, 0.26, 0.08) to Γ. The least direct gap lies at Γ. Here k is in the reciprocal axes of the conventional cell."]}, "run_times": {"relaxation_and_ground_state": ["The learned potential PET-MAD, first guess at the structure, which DFT may not use (30 atoms): 18 s on 4 vCPUs (AMD EPYC).", "r²SCAN single point (30 atoms, 16 k-points, spin-polarised): 31 s on 4 vCPUs (Intel Xeon).", "r²SCAN single point (30 atoms, 72 k-points): 10 s on 16 vCPUs (AMD EPYC).", "r²SCAN relaxation (30 atoms, 16 k-points, 6 steps): 11 s on 16 vCPUs (AMD EPYC).", "r²SCAN single point with band energies, 2 runs (30 atoms, 16 k-points): 10 s (bands at 11 k-points) and 18 s (bands at 46 k-points) on 16 vCPUs (AMD EPYC).", "Together these used 16 vCPU-minutes."]}}